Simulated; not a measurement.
{"film": "amorphous In–Ga–Zn oxide (In:Ga:Zn = 1:3:6)", "defect": "an oxygen vacancy", "method": "Plane-wave PAW DFT in VASP 6.6.1, with the potentials In_d, Ga_d_GW, Zn, O and H, at 450 eV, in a periodic amorphous cell of about 72 metal atoms, made self-consistent at the one k-point (¼, ¼, ¼). Each run begins with a rough one in PBEsol, which in a charged cell gives a BRMIX warning, as it starts from neutral atoms. Every run is a single point at a structure that r²SCAN relaxed in our DFT code, in a cell that a learned potential had quenched. A defect's structure is a minimum from a search about one site. It needn't be the lowest there, nor its charge the stable one. The cell has one defect for about 100 O, and a uniform background cancels any charge. Its O are matched to the perfect film's by the least movement, which also names any vacant site, and a distance from the defect is from the nearest of that site and its H. r²SCAN and LAK are meta-GGAs, and HSE06 is a screened hybrid. A shift is a core electron's binding energy, as XPS sees it, less its element's mean in the perfect cell. An initial-state shift has no hole, and is that of the depth of r²SCAN's 1s level, for the metals too. A shift with the hole comes from the cost in total energy of taking an electron from one atom's O 1s, In 3d, Ga 2p or Zn 2p shell and out of the cell, while the valence electrons relax, without spin, and the atoms and the other core electrons are held. That cost less the 1s level's depth is set against its mean over eight O, or two atoms of that metal, drawn at random from the perfect cell, and the difference is added to the initial-state shift. A defect's cell is aligned with the perfect one on the levels of the half of the atoms that lie furthest from the defect. The atoms described are any hydroxyl's O, the nearest metal to any H on metal and, where electrons are trapped, the nearby metal or pair of metals whose spheres gain most s electrons in r²SCAN. Beside an H, those must also match the metals that hold the electrons in our DFT code. If that leaves no O or no metal, the most changed one is added, which is that within 4 Å whose 1s level the defect moves most, up or down. In, Ga and Zn count as bonded to O within 2.65, 2.35 and 2.5 Å, and to H within 2.45, 2.2 and 2.25, and H to O within 1.3.", "film's_making": "The film is modelled by 8 cubic, periodic and stoichiometric cells of 154 atoms, with no surface and no hydrogen of their own. A learned potential cooled each from a melt, at 10 K/ps from 1,900 to 700 K, at no pressure. r²SCAN relaxed the cells to zero pressure, though a cube keeps a shear stress of about 1 GPa, and aged them: it put a vacancy (neutral, and +2) or a proton at each O, or a hydride beside each metal atom, relaxed, undid that and relaxed again, and kept any form that was over 0.04 eV lower with no O–O or metal–metal bond. A wider search can still find lower ones. A sputtered or ALD film isn't made so, and its structure may differ.", "known_errors": "An initial-state shift can have the wrong sign beside a defect: in our first 450 or so defects, r²SCAN's hole added 0.4 to 1.0 eV at a hydroxyl, and took 0.3 to 1.0 eV from a metal with trapped electrons, 0.2 ± 0.1 from a hydride's metal and 0.1 ± 0.2 from an O beside a vacancy. Beside a charged defect that was alone, with no free carriers, the shifts would be roughly 0.2 eV higher for each positive charge and lower for each negative one, which can be 100% of them, and that isn't added. The few drawn atoms leave the zero of the shifts with a hole unsure by about 0.04 eV, or 8% of a shift of 0.5 eV. In five defects' cells, a cutoff of 600 eV or four k-points moved r²SCAN's shifts by at most 0.01 eV, or 2% of their mean size. Between gases, such shifts were within about 5% of those of PySCF with all electrons, though each metal had only two or three gases. No larger cell was tried, and no second code has repeated a film.", "lab_check": "Against hydroxyls' measured O 1s shifts in eight crystalline hydroxides and oxyhydroxides, r²SCAN's were 14% (0.16 eV) off on average, mostly too small, which passes our bar of 25%. LAK's and HSE06's were 12% off. In amorphous InGaZnO₄, ZnGa₂O₄ and ZnAl₂O₄, seven separations of O 1s from a metal's line, less the same in that metal's own oxide, were 92% (0.23 eV) off in r²SCAN, which misses that bar, though the sources themselves scatter by 0.1 to 0.3 eV. The shifts of metal–metal bonds in GaSe and InSe had the right sign and were 33% too small, but are too few for a test. No shift at a vacancy or a hydride was checked.", "series": "XPS shifts: oxygen vacancies in amorphous In–Ga–Zn oxide (In:Ga:Zn = 1:3:6)", "cell": {"name": "cell 1, site 139", "atoms_with_no_defect": "In7 Ga21 Zn42 O84", "side_Å": 12.53, "film's_density_g/cm³": 5.44}, "charge": "0", "metals_about_the_vacant_site_in_the_perfect_film": "InGaZn", "atoms_within_4_Å_of_the_defect_or_described_below,_by_their_numbers_in_this_cell,_xyz_in_Å": "the vacant site: 0.00 0.00 0.00; Ga 9: 1.59 0.69 0.22; In 2: -1.48 0.44 0.85; Zn 51: -0.73 -2.34 0.01; O 125: -1.79 1.00 -1.78; O 145: 0.67 -2.45 1.20; O 121: -2.38 -1.70 0.89; O 104: -0.98 -0.31 2.89; O 142: 1.93 1.25 2.04; O 95: 3.04 -0.40 -0.29; Zn 37: 0.20 1.22 3.07; O 81: -1.35 2.39 2.07; O 119: 2.60 2.28 -0.35; O 87: 0.42 2.13 -2.73; Zn 66: 0.40 -1.76 3.00; Ga 16: -1.11 2.79 -1.89; In 6: -0.66 0.50 -3.57; O 106: -0.12 -1.47 -3.36; O 115: -3.54 0.82 0.64; O 132: -0.54 3.73 -0.41; O 83: -1.58 -3.37 -1.34", "atoms": [{"line": "O 1s of atom 145", "is": "the most changed O within 4 Å", "neighbours_(and_how_many_O_each_metal_has)": "Zn at 1.85 Å (3 O), Zn at 1.90 Å (4 O), Zn at 1.94 Å (4 O)", "from_the_defect_Å": 2.81, "in_the_perfect_film": "Zn at 1.86 Å (4 O), Zn at 1.90 Å (4 O), Zn at 1.92 Å (4 O)", "moved_from_there_Å": 0.11, "initial-state_shift_in_r²SCAN_eV": -0.17, "of_which_the_change_from_the_perfect_film_eV": 0.52, "shift_with_the_hole_eV": {"r²SCAN": -0.3, "LAK": -0.3, "HSE06": -0.33}}, {"line": "Ga 2p of atom 9", "is": "a metal with a share of the trapped electrons", "neighbours": "O at 1.88, 1.93 and 1.97 Å; nearest metal Zn at 2.97 Å", "from_the_defect_Å": 1.75, "in_the_perfect_film": "O at 1.83, 1.84, 1.89 and 1.92 Å; nearest metal Zn at 2.96 Å", "moved_from_there_Å": 0.19, "s_electrons_gained_in_r²SCAN": 0.1, "initial-state_shift_in_r²SCAN_eV": 0.37, "of_which_the_change_from_the_perfect_film_eV": 0.09, "shift_with_the_hole_eV": {"r²SCAN": -0.41, "LAK": -0.38, "HSE06": -0.4}}, {"line": "In 3d of atom 2", "is": "a metal with a share of the trapped electrons", "neighbours": "O at 2.11, 2.24, 2.30 and 2.32 Å; nearest metal Zn at 2.89 Å", "from_the_defect_Å": 1.76, "in_the_perfect_film": "O at 2.05, 2.13, 2.13, 2.17 and 2.19 Å; nearest metal Zn at 2.91 Å", "moved_from_there_Å": 0.41, "s_electrons_gained_in_r²SCAN": 0.08, "initial-state_shift_in_r²SCAN_eV": 0.38, "of_which_the_change_from_the_perfect_film_eV": 0.47, "shift_with_the_hole_eV": {"r²SCAN": -0.23, "LAK": -0.2, "HSE06": -0.28}}], "other_atoms_within_4_Å": {"columns": "the atom (and its neighbours), its distance from the defect in Å, its initial-state shift in r²SCAN, and the change in that from the perfect film, in eV", "rows": ["Zn 51 (3 O, was 4 O) 2.45 0.97 0.88", "O 125 (InGaZn) 2.71 -0.21 0.30", "O 121 (InGaZn2) 3.05 0.15 0.14", "O 104 (InZn3) 3.07 -0.17 -0.12", "O 142 (Ga2Zn2) 3.08 0.29 -0.17", "O 95 (Ga2Zn) 3.08 -0.08 -0.15", "Zn 37 (5 O) 3.31 -0.01 -0.11", "O 81 (In2GaZn) 3.44 -0.15 -0.21", "O 119 (GaZn3) 3.48 0.13 -0.23", "O 87 (InGaZn) 3.49 -0.71 -0.04", "Zn 66 (4 O) 3.50 -0.02 0.06", "Ga 16 (4 O) 3.54 -0.39 0.10", "In 6 (5 O) 3.66 -0.12 0.10", "O 106 (InGaZn) 3.67 -0.25 0.00", "O 115 (In2Zn) 3.69 -0.57 -0.13", "O 132 (Ga2Zn) 3.79 -0.25 -0.02", "O 83 (GaZn3) 3.96 0.56 0.19"]}, "initial-state_shifts_in_r²SCAN_of_the_cell's_83_O": {"mean_change_from_the_perfect_film_of_the_13_within_4_Å_eV": 0.01, "greatest_eV": {"here": 0.83, "at_the_same_sites_in_the_perfect_film": 0.93}, "number_over_+0.8_eV": {"here": 2, "at_the_same_sites_in_the_perfect_film": 2}}, "mean_seconds_for_one_hole_on_16_vCPUs,_with_the_last_two_starting_from_r²SCAN's_orbitals": {"the start in PBEsol": 189, "r²SCAN": 253, "LAK": 409, "HSE06": 2188}, "run_times": ["r²SCAN ground state, with core levels and field gradients, in VASP, 2 runs (153 to 154 atoms): 414 to 429 s each on 16 vCPUs (Intel Xeon).", "single points with a core hole in r²SCAN, then LAK, then HSE06, in VASP, 3 runs (153 atoms): 2,958 to 3,132 s each on 16 vCPUs (AMD EPYC, Intel Xeon).", "LAK ground state, with core levels and field gradients, in VASP (153 atoms): 646 s on 16 vCPUs (AMD EPYC).", "HSE06 ground state, with core levels and field gradients, in VASP (153 atoms): 2,786 s on 16 vCPUs (Intel Xeon)."]}